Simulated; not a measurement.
{"material": "amorphous SiO₂/largely crystalline HfO₂ with an oxide layer of 75% Ta and 25% Zr", "family": "dipole layers between amorphous silica and largely crystalline hafnia", "design": {"dopant": "Zr", "codopant": "Ta", "share": 75}, "added_cations_1e14_per_cm2": {"Ta": 5.44, "Zr": 1.81}, "method": "Learned potentials made this structure. NEP89 quenched the two films, and PET-MAD relaxed them, and then, with every mass set to 25 u, melted the middle of the stack at 5000 K, held it at 3200 K for 4.5 ps, cooled it to 1400 K in 9 ps and then to 100 K, and relaxed it. r²SCAN at 500 eV (PAW, Γ point, dipole correction) then relaxed it for up to 12 steps, towards 0.12 eV/Å. Atoms tagged 0 stayed where the potentials put them, and those tagged 2 moved as one body. The undoped stacks' and crystalline oxides' values were calculated beforehand in the DFT code, with the same PAW files. A threshold shift is the vacuum step of a blank, which is the same stack with a layer of HfO₂, less this stack's.", "check_against_measurements": "This method missed its check: for six elements, differences between mean shifts were 0.32 V off, where 0.25 was allowed and predicting no change gives 0.44. That supports a large change's direction, and not its size. The other quantities are unchecked. No measured shift was compared for Zr.", "limits": "There is no silicon channel, gate metal or fixed charge, and the layer was put at the interface by hand. The potentials have no explicit long-range electrostatics. PET-MAD's energies favour large dipoles more than r²SCAN's do, so it probably exaggerates differences between layers. The slab's free faces can set its gap. The melt's height is fixed by an assumed volume for each oxide, which the added thickness mostly repeats.", "note": "This is one small glass. Its step scatters from glass to glass by 0.6 to 1.2 V, depending on the layer, so only the mean of many is a prediction. A state's shares are as the DFT code divides it among the atoms, and another division would give other shares.", "zero_of_the_shifts": "The blank only adds HfO₂ to HfO₂, which should shift nothing, yet its vacuum step lies 0.26 ± 0.05 V from that of the stack with no layer, for an unknown cause. So the zero of these shifts is unsure by about that much, and those from the blank were mostly more negative than the measured ones. This layer's mean shift is negative from the blank and positive from the stack with no layer, so the calculation doesn't show which way it moves a threshold.", "threshold_shift_of_all_cells_V": {"mean": -0.092, "standard_error": 0.071, "cells": 126, "mean_from_the_stack_with_no_layer": 0.18}, "r2SCAN": {"vacuum_step_hafnia_less_silica_eV": -2.528, "slab_gap_eV": 3.853, "highest_filled_state_shares": {"O": 0.96, "Si": 0.01, "Hf": 0.01, "Ta": 0.02, "Zr": 0.0}, "lowest_empty_state_shares": {"O": 0.36, "Si": 0.0, "Hf": 0.17, "Ta": 0.47, "Zr": 0.0}, "threshold_shift_V": 0.703, "largest_force_left_eV_per_angstrom": 0.102, "dopants": {"Ta": {"effective_coordination_number": 4.79, "oxygen_bond_angstrom": 1.922, "share_of_its_oxygens_on_Si": 0.32, "share_of_its_oxygens_on_Hf": 0.54}, "Zr": {"effective_coordination_number": 4.44, "oxygen_bond_angstrom": 2.037, "share_of_its_oxygens_on_Si": 0.44, "share_of_its_oxygens_on_Hf": 0.44}}, "Si_O_Si_bridges": 41, "oxygens_on_one_Si": 14, "O_O_bonds": 0}, "structure_from_the_learned_potentials": {"cell_angstrom": [10.5, 10.5, 30.0], "elements": "O Si O O O O O O Si Si O O O Si O O O Si O O Si O O O Si Si O Si Si Si Si O O O O O O Si Si O Si O Si O O O O O Si Si O O O Si O O O Si O O Si O Si O O Si Si O O O O O Hf O O O Hf O O O O O O O O O Hf O Hf O O O O O O O Hf O O O O O Hf O Hf O O O Hf O Hf Hf Hf O O O Hf O Hf Hf O O O Hf Hf O Hf O Hf O O Hf O O O Hf O Hf Hf Hf O Hf O O O O O Ta O O Ta O O O O O Ta O O O O O Ta Zr Ta Zr O Ta O O O", "tags": "110000110001111101010001101100011000100010010101110001001001010101101000212111222211222212122122111221111212222212121111211221222122111112122111111111111111111111111111111", "positions_angstrom": [[0.877, 4.624, 11.764], [0.704, 1.202, 9.541], [7.84, 9.416, 5.891], [8.157, 5.403, 7.68], [1.144, 0.239, 6.137], [3.814, 4.537, 5.878], [6.876, 8.74, 10.613], [7.103, 0.831, 9.71], [5.002, 1.686, 6.413], [2.759, 5.348, 6.84], [5.724, 2.92, 5.667], [6.222, 1.273, 12.559], [4.897, 10.398, 10.594], [6.402, 1.649, 14.134], [8.915, 3.776, 12.251], [5.089, 7.294, 11.988], [7.448, 3.324, 9.188], [10.118, 3.852, 11.132], [1.737, 1.59, 8.259], [2.848, 6.164, 13.716], [8.158, 5.497, 6.052], [0.932, 2.723, 5.939], [3.029, 6.828, 6.259], [9.444, 4.847, 10.018], [0.165, 8.228, 13.874], [9.995, 9.21, 8.943], [10.076, 8.702, 10.466], [3.462, 1.719, 14.173], [6.322, 9.556, 6.457], [4.019, 7.942, 6.875], [8.679, 4.283, 8.73], [5.56, 5.595, 10.078], [0.155, 6.861, 13.012], [1.177, 5.092, 6.739], [6.14, 9.698, 8.074], [0.122, 8.522, 5.894], [2.322, 0.838, 14.985], [4.744, 5.787, 8.737], [5.435, 4.437, 6.122], [9.903, 0.354, 8.992], [4.85, 5.76, 11.529], [5.652, 0.36, 5.796], [0.051, 3.935, 6.517], [5.606, 4.72, 12.52], [9.838, 3.474, 7.912], [5.205, 2.47, 10.495], [8.956, 8.503, 7.93], [1.407, 0.128, 10.597], [0.906, 9.23, 11.301], [6.299, 2.194, 9.299], [4.578, 7.365, 8.311], [5.369, 8.294, 6.043], [9.338, 4.465, 5.563], [6.606, 7.902, 12.019], [8.583, 6.984, 5.652], [2.973, 9.179, 6.784], [0.159, 2.471, 10.432], [1.333, 9.26, 6.741], [5.412, 1.902, 7.958], [3.622, 1.366, 12.55], [9.041, 8.372, 6.308], [6.734, 8.695, 13.412], [1.845, 1.586, 6.64], [7.556, 6.53, 12.034], [5.596, 4.886, 7.684], [4.924, 1.242, 11.563], [6.237, 9.946, 9.715], [3.397, 1.702, 6.23], [0.038, 9.72, 16.71], [3.217, 5.222, 8.423], [0.969, 8.95, 8.298], [6.674, 5.241, 5.423], [6.501, 7.745, 24.151], [3.998, 0.815, 19.009], [10.457, 6.007, 24.524], [1.45, 5.961, 20.532], [8.047, 9.648, 18.939], [9.327, 2.532, 20.896], [2.399, 9.503, 24.571], [5.204, 9.494, 24.52], [2.718, 4.248, 22.747], [10.498, 4.258, 22.561], [6.542, 9.391, 20.423], [1.563, 4.159, 18.692], [2.4, 5.997, 24.565], [7.973, 0.748, 22.76], [6.499, 0.746, 24.147], [7.645, 9.499, 24.577], [0.22, 4.249, 20.422], [0.004, 0.75, 22.564], [6.79, 6.977, 19.75], [10.45, 2.51, 24.515], [2.723, 0.748, 22.756], [9.471, 4.034, 18.753], [5.254, 7.74, 22.562], [7.976, 7.753, 22.766], [2.814, 9.549, 19.194], [4.063, 4.21, 18.973], [7.473, 0.676, 14.837], [5.247, 4.244, 22.555], [2.393, 2.502, 24.566], [1.344, 9.574, 20.612], [5.46, 0.71, 20.399], [9.298, 7.907, 18.959], [2.79, 2.513, 19.309], [0.006, 7.764, 22.571], [1.554, 7.814, 18.875], [7.97, 4.254, 22.754], [3.838, 5.997, 23.038], [7.641, 2.499, 24.566], [9.088, 6.003, 23.05], [1.25, 4.251, 24.144], [3.152, 5.03, 15.287], [5.253, 0.741, 22.559], [4.104, 9.493, 20.921], [5.203, 5.99, 24.516], [8.404, 5.992, 18.802], [9.262, 0.815, 18.919], [2.845, 5.955, 19.014], [0.169, 7.794, 20.455], [5.198, 2.498, 24.513], [0.66, 2.221, 16.833], [1.205, 4.66, 15.598], [1.256, 7.753, 24.154], [1.25, 0.752, 24.149], [4.346, 6.018, 20.876], [3.839, 9.498, 23.043], [7.646, 5.996, 24.575], [9.083, 2.503, 23.041], [6.527, 2.413, 20.713], [10.455, 9.511, 24.535], [3.834, 2.498, 23.036], [4.048, 2.518, 20.919], [6.779, 0.782, 18.871], [9.331, 9.552, 20.906], [7.895, 2.518, 19.174], [9.288, 8.465, 14.659], [6.496, 4.247, 24.143], [0.107, 0.759, 20.427], [9.092, 9.503, 23.055], [2.724, 7.75, 22.759], [5.435, 4.167, 20.48], [1.359, 2.488, 20.686], [9.416, 5.966, 20.81], [7.618, 5.613, 14.581], [7.472, 9.076, 17.138], [7.319, 5.845, 17.192], [1.385, 0.445, 16.637], [6.967, 3.056, 17.435], [4.118, 7.788, 19.04], [6.895, 4.373, 16.108], [1.553, 0.809, 18.717], [2.622, 6.303, 17.033], [6.888, 3.211, 14.28], [3.313, 5.476, 11.232], [10.217, 6.066, 17.402], [5.359, 7.81, 20.482], [1.933, 7.947, 11.309], [1.305, 8.031, 15.005], [7.177, 4.506, 19.664], [4.937, 1.403, 14.826], [5.055, 4.763, 15.919], [7.471, 4.858, 12.954], [7.604, 9.255, 15.148], [1.801, 6.224, 12.185], [0.908, 7.654, 16.886], [0.475, 9.471, 12.851], [0.027, 4.066, 16.873], [3.151, 3.274, 14.383], [8.976, 3.869, 15.994], [2.608, 9.546, 17.171]]}, "structure_after_r2SCAN": {"cell_angstrom": [10.5, 10.5, 30.0], "elements": "O Si O O O O O O Si Si O O O Si O O O Si O O Si O O O Si Si O Si Si Si Si O O O O O O Si Si O Si O Si O O O O O Si Si O O O Si O O O Si O O Si O Si O O Si Si O O O O O Hf O O O Hf O O O O O O O O O Hf O Hf O O O O O O O Hf O O O O O Hf O Hf O O O Hf O Hf Hf Hf O O O Hf O Hf Hf O O O Hf Hf O Hf O Hf O O Hf O O O Hf O Hf Hf Hf O Hf O O O O O Ta O O Ta O O O O O Ta O O O O O Ta Zr Ta Zr O Ta O O O", "tags": "110000110001111101010001101100011000100010010101110001001001010101101000212111222211222212122122111221111212222212121111211221222122111112122111111111111111111111111111111", "positions_angstrom": [[1.042, 4.718, 11.583], [0.715, 1.205, 9.521], [7.84, 9.416, 5.891], [8.157, 5.403, 7.68], [1.144, 0.239, 6.137], [3.814, 4.537, 5.878], [7.06, 8.778, 10.556], [7.169, 0.847, 9.653], [5.002, 1.686, 6.413], [2.759, 5.348, 6.84], [5.724, 2.92, 5.667], [6.433, 1.374, 12.539], [5.05, 10.403, 10.674], [6.661, 1.755, 14.105], [9.164, 3.809, 12.296], [5.344, 7.337, 11.985], [7.448, 3.324, 9.188], [10.254, 3.899, 11.077], [1.737, 1.59, 8.259], [3.107, 6.316, 13.599], [8.158, 5.497, 6.052], [0.932, 2.723, 5.939], [3.029, 6.828, 6.259], [9.451, 4.848, 10.014], [0.419, 8.266, 13.898], [9.995, 9.21, 8.943], [10.108, 8.716, 10.475], [3.741, 1.896, 14.174], [6.322, 9.556, 6.457], [4.019, 7.942, 6.875], [8.679, 4.283, 8.73], [5.697, 5.664, 10.007], [0.418, 6.872, 13.086], [1.177, 5.092, 6.739], [6.14, 9.698, 8.074], [0.122, 8.522, 5.894], [2.58, 1.032, 14.951], [4.744, 5.787, 8.737], [5.435, 4.437, 6.122], [9.903, 0.354, 8.992], [5.073, 5.817, 11.49], [5.652, 0.36, 5.796], [0.051, 3.935, 6.517], [5.85, 4.768, 12.457], [9.838, 3.474, 7.912], [5.278, 2.485, 10.485], [8.956, 8.503, 7.93], [1.443, 0.148, 10.572], [0.96, 9.248, 11.258], [6.325, 2.189, 9.264], [4.578, 7.365, 8.311], [5.369, 8.294, 6.043], [9.338, 4.465, 5.563], [6.862, 7.94, 11.962], [8.583, 6.984, 5.652], [2.973, 9.179, 6.784], [0.225, 2.493, 10.407], [1.333, 9.26, 6.741], [5.412, 1.902, 7.958], [3.832, 1.474, 12.583], [9.041, 8.372, 6.308], [7.079, 8.736, 13.347], [1.845, 1.586, 6.64], [7.808, 6.569, 11.934], [5.596, 4.886, 7.684], [5.103, 1.287, 11.581], [6.326, 9.958, 9.698], [3.397, 1.702, 6.23], [0.295, 9.975, 16.649], [3.217, 5.222, 8.423], [0.969, 8.95, 8.298], [6.674, 5.241, 5.423], [6.898, 8.028, 24.04], [4.365, 1.076, 18.893], [10.854, 6.289, 24.413], [1.846, 6.217, 20.435], [8.406, 9.905, 18.853], [9.718, 2.805, 20.8], [2.796, 9.785, 24.46], [5.601, 9.777, 24.41], [3.114, 4.53, 22.636], [10.895, 4.541, 22.45], [6.914, 9.685, 20.344], [1.935, 4.431, 18.583], [2.797, 6.28, 24.454], [8.37, 1.031, 22.649], [6.896, 1.028, 24.036], [8.042, 9.782, 24.466], [0.607, 4.524, 20.308], [0.401, 1.032, 22.453], [7.203, 7.318, 19.619], [10.846, 2.793, 24.404], [3.12, 1.03, 22.645], [9.836, 4.289, 18.665], [5.651, 8.022, 22.452], [8.373, 8.035, 22.656], [3.186, 9.807, 19.092], [4.442, 4.484, 18.863], [7.745, 0.753, 14.763], [5.644, 4.527, 22.444], [2.79, 2.784, 24.455], [1.729, 9.845, 20.511], [5.834, 0.992, 20.279], [9.728, 8.197, 18.8], [3.169, 2.791, 19.19], [0.403, 8.046, 22.46], [1.936, 8.057, 18.796], [8.367, 4.536, 22.643], [4.235, 6.279, 22.927], [8.038, 2.782, 24.455], [9.485, 6.285, 22.94], [1.647, 4.534, 24.033], [3.423, 5.269, 15.202], [5.65, 1.024, 22.449], [4.484, 9.761, 20.809], [5.6, 6.273, 24.405], [8.767, 6.267, 18.674], [9.638, 1.08, 18.823], [3.212, 6.219, 18.876], [0.546, 8.059, 20.347], [5.595, 2.78, 24.402], [0.997, 2.491, 16.78], [1.477, 4.897, 15.46], [1.652, 8.035, 24.043], [1.647, 1.034, 24.038], [4.76, 6.305, 20.768], [4.236, 9.781, 22.932], [8.042, 6.278, 24.464], [9.48, 2.785, 22.93], [6.902, 2.692, 20.612], [10.852, 9.793, 24.424], [4.231, 2.781, 22.926], [4.428, 2.792, 20.801], [7.164, 1.048, 18.782], [9.714, 9.815, 20.795], [8.268, 2.79, 19.087], [9.593, 8.448, 14.804], [6.892, 4.529, 24.032], [0.485, 1.037, 20.318], [9.489, 9.785, 22.944], [3.121, 8.033, 22.648], [5.811, 4.442, 20.368], [1.751, 2.768, 20.576], [9.806, 6.261, 20.69], [7.831, 5.768, 14.49], [7.748, 9.285, 17.101], [7.635, 6.079, 17.106], [1.658, 0.689, 16.593], [7.245, 3.316, 17.411], [4.505, 8.067, 18.907], [7.166, 4.595, 16.043], [1.914, 1.072, 18.635], [2.919, 6.544, 16.93], [7.143, 3.317, 14.28], [3.528, 5.545, 11.193], [10.54, 6.294, 17.316], [5.738, 8.089, 20.359], [2.015, 7.987, 11.209], [1.635, 8.2, 14.967], [7.566, 4.806, 19.601], [5.206, 1.535, 14.831], [5.342, 5.009, 15.867], [7.71, 4.925, 12.897], [7.885, 9.332, 15.104], [1.985, 6.281, 12.09], [1.153, 7.955, 16.845], [0.588, 9.483, 12.826], [0.331, 4.311, 16.762], [3.471, 3.457, 14.401], [9.262, 4.099, 15.93], [2.874, 9.776, 17.09]]}, "run_times": ["melt and quench of 2 cells with the learned potential PET-MAD, 64 runs (171 atoms): 2,105 to 7,622 s each on 4 vCPUs (AMD EPYC, Intel Xeon).", "r²SCAN relaxation, 127 runs (171 atoms): 131 to 678 s each on 16 vCPUs (AMD EPYC, Intel Xeon).", "HSE06 single point, 4 runs (171 atoms): 549 to 724 s each on 16 vCPUs (AMD EPYC)."]}